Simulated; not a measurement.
{"formula": "Sr2AuSn", "space_group": "P4/mmm", "property": "relaxed structure and formation energy", "method": {"name": "r²SCAN", "program": "dft", "known_error": "On alloys and other crystals with few anions or none in our tests, it missed measured formation enthalpies by 0.05 eV per atom and volumes by 1.5% on average. Its competing phases and elements may have used any of our builds. Put on one zero, their energies agreed within 0.13 meV per atom in nine of ten, but about one magnetic run in fifty ended in another state."}, "notes": ["A learned potential took the relaxation's first steps, and DFT finished it. No distortion of lower symmetry was looked for, except any that an order of spins or orbitals brings, so the crystal may be unstable against one.", "The values with spin–orbit coupling rest on a further run, with no atom moved. All the others leave it out.", "The hull is built from a list of measured and predicted phases of these elements, in the same method. Most of those were relaxed by a learned potential and then loosely by DFT, which in a few left the potential's cell as it was.", "In our tests the cohesive energies of 22 transition metals missed by 0.4 eV per atom on average, and a compound carries its elements' errors in proportion.", "The states at the Fermi level are averaged over about 0.1 eV.", "The formation energy is relative to fcc Sr (ferromagnetic in r²SCAN, unlike the real metal; the moments lower that metal by about 8 meV per Sr atom), fcc Au and grey Sn.", "Our list of phases has no other structure of this formula, so none was compared.", "r²SCAN puts grey tin, the reference for Sn, about 0.1 eV per atom too far below white tin, the metal (against the real difference in Mehl et al., arXiv:2010.07168). So a metal's formation energy can be about 0.1 eV too high for each Sn atom, as our fit to measured intermetallics also finds, with a wide scatter. That changes its energy above the hull only where elemental Sn is a competing phase."], "structure": {"cell": {"a": 3.799, "c": 8.353}, "sites": [["Sr", "2g", 0, 0, 0.2322], ["Au", "1c", 0.5, 0.5, 0], ["Sn", "1d", 0.5, 0.5, 0.5]], "relaxed_in": "r²SCAN", "before_relaxation": {"source": "a calculated one from the Alexandria database", "space_group": "P4/mmm", "cell": {"a": 3.822, "c": 8.375}, "sites": [["Sr", "2g", 0, 0, 0.2339], ["Au", "1c", 0.5, 0.5, 0], ["Sn", "1d", 0.5, 0.5, 0.5]]}}, "values": {"formation_energy_eV_per_atom": -0.736, "energy_above_hull_meV_per_atom": 72, "cohesive_energy_eV_per_atom": 3.3, "band_gap_eV": 0.0, "states_at_fermi_level_per_eV_per_atom": 0.42, "unenhanced_sommerfeld_coefficient_mJ_per_K2_per_mol_of_atoms": 1.0, "density_g_per_cm3": 6.76, "volume_Å3_per_atom": 30.13, "magnetic_order": "none", "formation_energy_with_spin_orbit_eV_per_atom": -0.731, "band_gap_with_spin_orbit_eV": 0.0, "states_at_fermi_level_with_spin_orbit_per_eV_per_atom": 0.46, "dimensions_of_bonding": 3, "is_polar": false, "nearest_neighbours_Å": {"Sr–Au": 3.31, "Sr–Sn": 3.5}, "neighbours": {"Sr": "4 Au at 3.31 Å, 4 Sn at 3.50 Å and 5 Sr (4 at 3.80 and 1 at 3.88 Å)", "Au": "8 Sr at 3.31 Å", "Sn": "8 Sr at 3.50 Å"}, "shortest_distances_of_other_pairs_Å": {"Au–Au": 3.8, "Sn–Sn": 3.8}, "lowest_mixture_of_other_formulas": [{"formula": "SrAu", "space_group": "P2_1/m", "share_of_atoms": 0.5, "formation_energy_eV_per_atom": -0.822, "structure_is_from": "the Materials Project"}, {"formula": "SrSn", "space_group": "Cmcm", "share_of_atoms": 0.5, "formation_energy_eV_per_atom": -0.795, "structure_is_from": "the Materials Project"}], "energy_above_that_mixture_meV_per_atom": 72}, "notes_on_the_results": {"notes": ["No lower state came from starting with parallel or opposed spins."]}, "run_times": {"relaxation_and_ground_state": ["The learned potential PET-MAD, first guess at the structure, which DFT may not use (4 atoms): 9 s on 4 vCPUs (Intel Xeon).", "r²SCAN single point, 10 runs: from 5 s (4 atoms, 294 k-points, light settings) to 17 s (8 atoms, 196 k-points, spin-polarised, light settings) on 4 vCPUs (AMD EPYC), summing to 1.8 min.", "r²SCAN relaxation (4 atoms, 294 k-points, 4 steps): 9 s on 4 vCPUs (AMD EPYC).", "r²SCAN relaxation (4 atoms, 1,800 k-points, 5 steps): 12 s on 16 vCPUs (AMD EPYC).", "r²SCAN single point with band energies (4 atoms, 384 k-points, bands at 186 k-points): 12 s on 4 vCPUs (AMD EPYC).", "r²SCAN single point with density of states (4 atoms, 1,152 k-points): 22 s on 4 vCPUs (AMD EPYC).", "r²SCAN+SOC single point with density of states (4 atoms, 1,152 k-points): 16 s on 16 vCPUs (AMD EPYC).", "Together these used 18 vCPU-minutes."]}}